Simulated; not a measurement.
{"formula": "Zn2SnGeN4", "space_group": "I-4", "property": "vacancy", "of": {"defect": "N vacancy", "charge": 0}, "method": {"name": "r²SCAN supercell, relaxed in a fixed cell", "program": "dft", "known_error": "In 25 pure metals the vacancy's energy was 0.3 eV from the measured one on average and up to 1.1 eV off, and five vacancies other than O's in compounds with a gap were 0.2 to 1.1 eV too low; no alloy or metallic compound was checked, and of magnetic compounds only two oxides, whose O vacancies were 0.3 and 0.9 eV too high."}, "notes": ["It is in a supercell of 80 atoms that repeats every 10.3 Å.", "In the compound the chemical potential of N is at most its element's, and wherever it is lower, the vacancy costs less by as much.", "This functional tends to spread electrons that may really be localised, with a distortion and a deep level, and no starting structure was made to localise a single one.", "Only the neutral defect was calculated, though in a crystal with a gap a charged one may cost less.", "The values leave out spin–orbit coupling.", "The remaining notes are on the crystal's structure and ground state.", "The gap in r²SCAN is typically 20 to 30% too narrow, by our tests."], "values": {"formation_energy_with_its_atom_put_in_its_element_eV": 1.71, "the_same_with_no_atom_moved_eV": 2.02, "element_as": "N₂ molecules", "change_of_net_moment_muB": null}, "structure": {"cell": {"a": 4.647, "c": 9.166}, "sites": [["Zn", "2a", 0, 0, 0], ["Zn", "2c", 0, 0.5, 0.25], ["Sn", "2b", 0, 0, 0.5], ["Ge", "2d", 0, 0.5, 0.75], ["N", "8g", 0.2306, 0.2647, 0.8673]], "relaxed_in": "r²SCAN", "starting_structure": "a calculated one from the Open Quantum Materials Database"}, "ground_state": {"method": "r²SCAN", "program": "dft", "energy_above_hull_meV_per_atom": 15, "magnetic_order": "none"}, "notes_on_the_results": {"notes": ["Relaxing moves the nearest atoms: 1 Ge by 0.02 Å outwards; 2 Zn by 0.19 Å outwards on average; 1 Sn by 0.26 Å inwards.", "It has no moment in this cell, where both spins share an odd number of electrons equally, though a lone vacancy would have at least one unpaired. A state with 0.7 μB lies 0.06 eV lower in this cell. It was set aside, since it lies higher once each has its estimated correction for band filling. That estimate is rough for such a vacancy, so its moment is unsure. The crystal's gap in r²SCAN is 1.16 eV, and the vacancy leaves 1.0 electrons in the conduction band or near it. Electrons or holes crowd the band of so small a cell, and an estimate of that, 0.65 eV, has been taken off the energy. Even so, the vacancy's energy can lie 0.5 eV from a lone one's.", "A learned potential (PET-OMat) gave DFT its first guess, and found no other low minimum by pushing the atoms around this vacancy."]}, "run_times": {"this_property": ["The learned potential PET-OMat, relaxations of a supercell with a vacancy (79 atoms, 1 defect position): 48 s on 16 vCPUs (Intel Xeon).", "r²SCAN relaxation in a fixed cell, 3 runs (8 k-points): from 35 s (79 atoms, 5 steps) to 73 s (79 atoms, spin-polarised, 5 steps) on 16 vCPUs (Intel Xeon), summing to 2.5 min.", "r²SCAN single point, 4 runs (79 atoms): from 31 s (8 k-points) to 1.8 min (8 k-points, spin-polarised) on 16 vCPUs (Intel Xeon), summing to 5.0 min.", "r²SCAN single point, 2 runs (8 atoms): 12 s (80 k-points) and 28 s (270 k-points) on 4 vCPUs (Intel Xeon).", "Together these used 2.3 vCPU-hours.", "Its runs, timed or not, include those on the perfect crystal, but not any shared ones behind its element's energy."]}}